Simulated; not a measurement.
{"formula": "Y2Ir3PdGe4", "space_group": "P-4m2", "property": "electric field gradients and quadrupole couplings", "method": {"name": "r²SCAN", "program": "our DFT code", "known_error": "These runs use's own PAW data, which differ from the ground state's."}, "notes": ["The gradients are for atoms at rest. Vzz is the tensor's principal value of largest size. A coupling is the size of eQVzz/h, for the isotope's tabulated quadrupole moment Q (Stone, IAEA, INDC(NDS)-0833, 2021). A site's number counts its element's sites in the structure's order.", "Spin–orbit coupling is left out, which can move the gradients at and beside Ir. In our tests it moved some heavy elements' by next to nothing, and Bi's in Bi₂Se₃ by over half."], "caution": "Some of these results are doubtful; see the notes after them.", "structure": {"cell": {"a": 4.199, "c": 10.14}, "sites": [["Y", "2g", 0, 0.5, 0.2582], ["Ir", "1a", 0, 0, 0], ["Ir", "2g", 0, 0.5, 0.6283], ["Pd", "1b", 0.5, 0.5, 0], ["Ge", "1c", 0.5, 0.5, 0.5], ["Ge", "1d", 0, 0, 0.5], ["Ge", "2g", 0, 0.5, 0.8645]], "relaxed_in": "r²SCAN", "starting_structure": "a calculated one from the Alexandria database"}, "values": {"sites": {"Y": {"Vzz_1e21_V_per_m2": 4.02, "asymmetry": 0.28}, "Ir1": {"Vzz_1e21_V_per_m2": -5.14, "asymmetry": 0.0, "Vzz_axis": "along c", "isotope": "191Ir", "quadrupole_coupling_size_MHz": 102, "highest_NQR_line_MHz": 50.8}, "Ir2": {"Vzz_1e21_V_per_m2": 2.15, "asymmetry": 0.13, "Vzz_axis": "at right angles to c", "isotope": "191Ir", "quadrupole_coupling_size_MHz": 42.4, "highest_NQR_line_MHz": 21.3}, "Pd": {"Vzz_1e21_V_per_m2": 3.7, "asymmetry": 0.0, "isotope": "105Pd", "quadrupole_coupling_size_MHz": 59.1, "highest_NQR_line_MHz": 17.7}, "Ge1": {"Vzz_1e21_V_per_m2": -4.3, "asymmetry": 0.0, "isotope": "73Ge", "quadrupole_coupling_size_MHz": 20.4, "highest_NQR_line_MHz": 3.4}, "Ge2": {"Vzz_1e21_V_per_m2": -4.82, "asymmetry": 0.0, "isotope": "73Ge", "quadrupole_coupling_size_MHz": 22.9, "highest_NQR_line_MHz": 3.81}, "Ge3": {"Vzz_1e21_V_per_m2": -6.27, "asymmetry": 0.89, "isotope": "73Ge", "quadrupole_coupling_size_MHz": 29.7, "highest_NQR_line_MHz": 4.62}}}, "ground_state": {"method": "r²SCAN", "program": "our DFT code", "energy_above_hull_meV_per_atom": 28, "magnetic_order": "none"}, "notes_on_the_results": {"notes": ["At Ir2, a coarser mesh of k-points changes the gradient by 11%.", "By Löwdin's projections in our DFT code, Ir1's d orbitals hold 8.12 electrons, and dxy + dx²−y² − (dxz + dyz)/2 − dz² is −0.11, with z along the axis of Vzz; Ir2's d orbitals hold 8.14 electrons, and dxy + dx²−y² − (dxz + dyz)/2 − dz² is +0.01, with z along the axis of Vzz. These counts move charge from anions to cations, so they compare only between sites with like neighbours, and to about 0.03 electron. A positive imbalance makes Vzz more positive, but uneven p orbitals, which aren't counted, often outweigh it.", "The gradient at Pd is what is left of large parts that cancel. In our repeats of gradients over 0.3 × 10²¹ V/m² that passed our other checks, our DFT code's and VASP's sizes differed by over a quarter at 3 of 36 sites of Pd.", "The gradient at Ir1 and Ir2 is less sure than the known error says.", "At Y, Pd, Ge1, Ge2 and Ge3, a coarser mesh of k-points may change the gradient by up to a quarter, or by 0.04 × 10²¹ V/m² where it is small.", "Where the asymmetry is near 1, Vzz's sign and axis say little."]}, "run_times": {"this_property": ["Our DFT code, r²SCAN single point with electric field gradients (10 atoms, 2,250 k-points): 3.3 min on 4 vCPUs (Intel Xeon).", "Our DFT code, r²SCAN single point with electric field gradients on a coarser k-mesh as a check (10 atoms, 1,024 k-points): 37 s on 4 vCPUs (Intel Xeon).", "Our DFT code, r²SCAN single point (10 atoms, 486 k-points): 42 s on 4 vCPUs (AMD EPYC).", "Together these used 19 vCPU-minutes."]}}